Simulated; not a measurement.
{"formula": "Y2AuAl", "space_group": "Amm2", "property": "optical response and colour of a metal", "method": {"name": "r²SCAN", "program": "dft", "known_error": "In our tests on 21 metals, its reflectance near 633 nm missed the measured one by 4 percentage points in the median, but by 19 to 28 in copper, TiN and AuAl₂, and in an earlier test by 38 in VN."}, "notes": ["The spectrum is that of independent particles, without local fields or spin–orbit coupling. The free electrons' damping isn't calculated, but taken as 0.1 eV. The transitions between bands are smeared by 0.1 eV, and their lifetimes, which would smooth peaks and dips, are left out.", "A reflectance is a flat surface's at normal incidence, and the colour is that of its mirror reflection in daylight. They and ε are means over polarisations. The film is free-standing and has that mean ε, and the sunlight is AM1.5G. The sphere is far smaller than the wavelength, and a value for a range is a mean over photon energy.", "r²SCAN puts the filled d bands of Au too high, so any transitions from them begin too low, in a true metal by some tenths of an eV.", "The lowest plasmon is taken as the first energy at which ε₁ rises through zero with an ε₂ under 2, or under 5 if that zero is sharp. The strongest peak of energy loss can lie far higher. Over 8 eV ε₁ often grazes zero, so the plasmon can be many eV wide, and another zero could have counted. Its energy hasn't been tested against measurement."], "structure": {"cell": {"a": 4.469, "b": 3.874, "c": 11.248}, "sites": [["Y", "2a", 0, 0, 0], ["Y", "2b", 0.5, 0, 0.2931], ["Au", "2a", 0, 0, 0.7214], ["Al", "2b", 0.5, 0, 0.5747]], "relaxed_in": "r²SCAN", "starting_structure": "a calculated one from the Alexandria database"}, "values": {"unscreened_plasma_energy_of_free_electrons_eV": 3.29, "least_unscreened_plasma_energy_over_polarisations_eV": 2.28, "polarisation_of_plasmon_and_onset": "along b", "lowest_plasmon_eV": 12.72, "interband_onset_eV": null, "reflectance_percent": {"450 nm": 39, "550 nm": 56, "633 nm": 58, "650 nm": 58}, "permittivity_at_633_nm": {"ε1": -5.7, "ε2": 14}, "interband_ε2": {"0.5 eV": 51, "0.75 eV": 40, "1 eV": 36, "1.25 eV": 32, "1.5 eV": 22, "2 eV": 13, "3 eV": 5.4, "5 eV": 7.9}, "plasmonic_quality_−ε1/ε2_at_633_nm": 0.41, "colour_CIELAB": {"L*": 79, "a*": -5, "b*": 15, "C*": 16}, "sunlight_absorbed_by_an_opaque_piece_percent": 42, "daylight_through_a_10_nm_film_percent": 37, "width_of_hyperbolic_range_eV": 0.07, "absorption_of_a_small_sphere_in_water_um2_per_um3": {"400 to 700 nm": 29, "700 to 1350 nm": 5.7}, "mean_interband_ε2_from_800_to_2500_nm": 36}, "ground_state": {"method": "r²SCAN", "program": "dft", "energy_above_hull_meV_per_atom": 30, "magnetic_order": "none"}, "notes_on_the_results": {"notes": ["The free electrons' plasma energy is 3.29 eV (2.5 along a, 4.6 along b and 2.3 along c). The plasmon is given for light polarised along b, where the crystal conducts best. That polarisation's ε₁ first rises through zero at 3.38 eV, but with an ε₂ of 5.1 that is too damped to count as a plasmon. The lowest zero that is sharp, or has little loss, is the plasmon at 12.72 eV.", "Up to 8 eV, the mean ε₂ of the transitions between bands has local peaks of 54 at 0.6 eV and 8.1 at 4.9 eV. For light polarised along b, the ε₂ of the transitions between bands is already over 1 at 0.3 eV, the lowest energy that is looked at, so no onset is given. A clear window, in which it stays under 1 just above the plasmon, is looked for only where the plasmon lies under 5 eV.", "At 633 nm, depending on the polarisation, it reflects 53% along a, 58% along b and 63% along c, a contrast of 10 points.", "Between 0.5 and 5 eV, a small sphere of it in water absorbs with its most prominent peak at 2.72 eV, where its cross-section for each volume is 44 μm² per μm³ and ε is −3.8 + 5.6i for the polarisation that absorbs most. By 5 eV that cross-section has risen further, to 54. The sphere's plasmon needs ε₁ near −3.5 and a small ε₂.", "From 0.38 eV to 0.45 eV the crystal is hyperbolic: ε₁ is negative for one polarisation and positive for another, and in both larger in size than ε₂. The loss matters least at 0.40 eV, where ε is 19 + 68i along a, −90 + 62i along b and 40 + 38i along c. Its lower end is set by the positive ε₁, and just beyond it ε is 34 + 35i along c. Its upper end is set by the positive ε₁, and just beyond it ε is 45 + 47i along c."]}, "run_times": {"this_property": ["r²SCAN single point with independent-particle optics (4 atoms, 576 k-points, 61 bands, k·p interpolation between the k-points): 55 s on 4 vCPUs (AMD EPYC)."]}}